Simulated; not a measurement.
{"formula": "PbH3SBr3", "space_group": "Cm", "property": "orbital make-up of the electronic states", "method": {"name": "r²SCAN+rVV10, with Löwdin's projections of the states", "program": "our DFT code", "known_error": "In our tests on 61 crystals, our DFT code and VASP agreed within 0.05 eV on a centre and 1 point on a share nine times in ten, but another choice of orbitals often changes a share by 10 to 60% of itself, and typically moves a centre by 0.1 eV, or by 0.3 for an early metal's d and 0.7 for a metal's p."}, "notes": ["Our DFT code projects the states on free atoms' orbitals, made orthogonal by Löwdin's method, and our own script averages over energy, so counts and shares are approximate.", "A shell's centre is the mean energy of the middle 80% of its filled states, over all its element's atoms, and its marks are the means around their 10% and 90% points. Its count includes its share of the bonds, so a formally empty shell has one too.", "The shares of the highest filled and the lowest empty state are means over any states that are degenerate with them. Those within 0.3 eV can differ, since a flatter band nearby can outweigh that state.", "The rest of the states lies in shells that aren't named, such as most elements' outer s, or in no orbital, as between the atoms.", "These states are calculated without spin–orbit coupling, which would split Br 4p and Pb 6p.", "The remaining notes are on the crystal's structure and ground state.", "Without spin–orbit coupling, the gap in r²SCAN+rVV10 of a halide of Tl or Pb is typically about 10% too narrow.", "With spin–orbit coupling a gap in r²SCAN+rVV10 is usually too narrow, so it needn't be nearer the real one than the gap without."], "values": {"filled_shells": {"Pb 6s": {"electrons_per_atom": 2.0, "centre_eV": -6.48, "lower_mark_eV": -7.9, "upper_mark_eV": -0.6}, "Pb 6p": {"electrons_per_atom": 1.4, "centre_eV": null, "lower_mark_eV": null, "upper_mark_eV": -1.9}, "H 1s": {"electrons_per_atom": 0.6, "centre_eV": -6.5, "lower_mark_eV": -6.9, "upper_mark_eV": -4.4}, "S 3p": {"electrons_per_atom": 4.0, "centre_eV": null, "lower_mark_eV": null, "upper_mark_eV": -2.5}, "Br 4p": {"electrons_per_atom": 5.5, "centre_eV": -1.59, "lower_mark_eV": -3.1, "upper_mark_eV": -0.7}}, "shares_within_0.3_eV_of_the_valence_band_top_percent": {"Br 4p": 78, "Pb 6s": 19, "Pb 6p": 1, "the rest": 1}, "shares_within_0.3_eV_of_the_conduction_band_bottom_percent": {"Pb 6p": 76, "Br 4p": 8, "H 1s": 3, "S 3p": 2, "the rest": 11}, "shares_of_the_highest_filled_state_percent": {"Br 4p": 78, "Pb 6s": 20, "the rest": 1}, "shares_of_the_lowest_empty_state_percent": {"Pb 6p": 81, "Br 4p": 6, "H 1s": 2, "S 3p": 2, "the rest": 10}}, "structure": {"cell": {"a": 14.215, "b": 4.518, "c": 11.42, "beta": 90.95}, "sites": [["Pb", "2a", 0, 0, 0], ["Pb", "2a", 0.0073, 0, 0.4964], ["H", "2a", 0.2737, 0, 0.8849], ["H", "2a", 0.6925, 0, 0.3588], ["H", "4b", 0.2983, 0.2839, 0.2892], ["H", "4b", 0.3023, 0.2161, 0.7393], ["S", "2a", 0.2385, 0, 0.7701], ["S", "2a", 0.7374, 0, 0.2511], ["Br", "2a", 0.0654, 0, 0.25], ["Br", "2a", 0.3579, 0, 0.0504], ["Br", "2a", 0.3664, 0, 0.45], ["Br", "2a", 0.6311, 0, 0.9432], ["Br", "2a", 0.6458, 0, 0.5426], ["Br", "2a", 0.9349, 0, 0.7447]], "relaxed_in": "r²SCAN+rVV10", "starting_structure": "a calculated one from the Alexandria database"}, "ground_state": {"method": "r²SCAN+rVV10", "program": "our DFT code", "energy_above_hull_meV_per_atom": 20, "magnetic_order": "none"}, "notes_on_the_results": {"notes": ["Part of Pb 6p lies far down, among the s bands, which pull its lower mark down to −13.9 eV, and can pull its centre too, which comes out at −3.80 eV, so neither is given as a value.", "Part of S 3p lies far down, among the s bands, which pull its lower mark down to −6.9 eV, and can pull its centre too, which comes out at −5.65 eV, so neither is given as a value.", "Energies are from the valence-band top, and states are counted down to −12 eV, or −17 for Pb 6s, Pb 6p, S 3p and Br 4p. A shell may have gaps between its marks, so its centre is a mean and needn't be a level. Weight in a distant band can pull a mark far out, and the centre too."]}, "run_times": {"this_property": ["Our DFT code, r²SCAN+rVV10 single point with density of states (16 atoms, 108 k-points, 845-point k-mesh for the density of states): 37 s on 16 vCPUs (AMD EPYC)."]}}